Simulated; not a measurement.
{"formula": "CaV2O6", "space_group": "C2/m", "property": "vacancy", "of": {"defect": "V vacancy", "charge": 0}, "method": {"name": "r²SCAN supercell, relaxed in a fixed cell", "program": "dft", "known_error": "In 25 pure metals the vacancy's energy was 0.3 eV from the measured one on average and up to 1.1 eV off, and five vacancies other than O's in compounds with a gap were 0.2 to 1.1 eV too low; no alloy or metallic compound was checked, and of magnetic compounds only two oxides, whose O vacancies were 0.3 and 0.9 eV too high."}, "notes": ["It is in a supercell of 72 atoms that repeats every 10.2 Å.", "In the compound the chemical potential of V is at most its element's, and wherever it is lower, the vacancy costs less by as much.", "Only the neutral defect was calculated, though in a crystal with a gap a charged one may cost less.", "The remaining notes are on the crystal's structure and ground state.", "In our tests on thirteen oxides of pentavalent V, the gap in r²SCAN was from 13% narrower than the measured one to 30% wider, and more often wider."], "structure": {"cell": {"a": 10.114, "b": 3.636, "c": 7.131, "beta": 103.5}, "sites": [["Ca", "2a", 0, 0, 0], ["V", "4i", 0.2362, 0, 0.6712], ["O", "4i", 0.0902, 0, 0.7284], ["O", "4i", 0.246, 0, 0.3964], ["O", "4i", 0.3601, 0, 0.874]], "relaxed_in": "r²SCAN", "starting_structure": "a calculated one from the Materials Project"}, "values": {"formation_energy_with_its_atom_put_in_its_element_eV": 11.55, "the_same_with_no_atom_moved_eV": 17.23, "element_as": "bcc V (space group Im-3m)", "change_of_net_moment_muB": 1.0}, "ground_state": {"method": "r²SCAN", "program": "dft", "energy_above_hull_meV_per_atom": 0, "magnetic_order": "none"}, "notes_on_the_results": {"notes": ["Relaxing moves the nearest atoms: 4 O by between 0.88 Å inwards and 0.11 Å outwards. That counts only the distance from the site, and the whole move is up to 1.67 Å. The distances that shorten by 0.4 Å or more, to under 3.6 Å, are 1 O–O from 2.68 to 1.28 Å, 1 Ca–O from 3.30 to 2.54 Å, 1 O–O from 2.74 to 1.44 Å, 1 Ca–O from 3.30 to 2.83 Å, 1 O–V from 3.98 to 3.07 Å, 1 Ca–O from 4.53 to 3.43 Å and 7 more, which may include new bonds.", "The crystal's gap in r²SCAN is 3.20 eV, and the vacancy leaves 1.0 empty states in it, about 1.7 eV above the valence band. Its filled levels lie up to about 0.3 eV above the valence band.", "A learned potential (PET-OMat) gave DFT its first guess. It also pushed the atoms around this vacancy to look for other minima, and the lowest that it reached in that way led DFT to the form that counts. Such a search can miss a still lower one. Six further starting structures for DFT had a new bond or two between the vacancy's anions. Those gave no clearly lower form. Also relaxed: the same site from a starting structure with bonded anions, 0.23 eV higher (its largest move is O's 1.59 Å, its shortest new contact is O–O at 1.25 Å and its highest filled level lies about 0.3 eV above the valence band); the same site from its first guess, 0.62 eV higher (its largest move is O's 1.76 Å and its shortest new contact is O–O at 1.21 Å); the same site from a starting structure with bonded anions, 1.00 eV higher (its largest move is O's 1.99 Å, its shortest new contact is O–O at 1.32 Å and its highest filled level lies about 1.8 eV above the valence band); the same site from a starting structure with bonded anions, 1.19 eV higher."]}, "run_times": {"this_property": ["The learned potential PET-OMat, relaxations of a supercell with a vacancy (71 atoms, 1 defect position): 4.8 min on 16 vCPUs (AMD EPYC).", "r²SCAN relaxation in a fixed cell, 19 runs (9 k-points): from 48 s (72 atoms, 6 steps) to 2.4 min (71 atoms, spin-polarised, 9 steps) on 16 vCPUs (AMD EPYC), summing to 33 min.", "r²SCAN single point, 20 runs (71 atoms, spin-polarised): from 38 s (9 k-points) to 91 s (18 k-points) on 16 vCPUs (AMD EPYC), summing to 18 min.", "r²SCAN single point, 2 runs (9 atoms): 7 s (144 k-points) and 11 s (72 k-points) on 4 vCPUs (AMD EPYC).", "Together these used 15 vCPU-hours.", "Its runs, timed or not, include those on the perfect crystal, but not any shared ones behind its element's energy."]}}